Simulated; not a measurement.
{"formula": "Ca7Bi3N2", "space_group": "Cmmm", "property": "orbital make-up of the electronic states", "method": {"name": "r²SCAN+rVV10, with Löwdin's projections of the states", "program": "our DFT code", "known_error": "In our tests on 61 crystals, our DFT code and VASP agreed within 0.05 eV on a centre and 1 point on a share nine times in ten, but another choice of orbitals often changes a share by 10 to 60% of itself, and typically moves a centre by 0.1 eV, or by 0.3 for an early metal's d and 0.7 for a metal's p."}, "notes": ["Our DFT code projects the states on free atoms' orbitals, made orthogonal by Löwdin's method, and our own script averages over energy, so counts and shares are approximate.", "A shell's centre is the mean energy of the middle 80% of its filled states, over all its element's atoms, and its marks are the means around their 10% and 90% points. Its count includes its share of the bonds, so a formally empty shell has one too.", "What a shell has below the lowest energy that is counted, as in the 2s bands of N, O and F, is left out, so its count can be short.", "Energies are from the Fermi level, and states are counted down to −12 eV, or −17 for Bi 6s. A shell may have gaps between its marks, so its centre is a mean and needn't be a level. Weight in a distant band can pull a mark far out, and the centre too.", "Densities of states are of both spins, and are converged to about 5%, except beside narrow peaks and in dips. Those at the Fermi level are averaged over about 0.1 eV, so beside a steep edge they take in its tail.", "The rest of the states lies in shells that aren't named, such as most elements' outer s, or in no orbital, as between the atoms. Most metals' empty p shells aren't projected on, so their neighbours' counts and shares take in part of that weight.", "The empty d shell of Ca is projected on for the shares, and not for the counts.", "The d shell of Ca is wide enough to take in part of the neighbours' states, so its weight at the Fermi level can be too high.", "These states are calculated without spin–orbit coupling, which would split Bi 6p."], "caution": "The crystal's structure or ground state is in some doubt; see the notes after the results.", "structure": {"cell": {"a": 4.89, "b": 25.258, "c": 4.792}, "sites": [["Ca", "2a", 0, 0, 0], ["Ca", "4i", 0, 0.1924, 0], ["Ca", "4i", 0, 0.4031, 0], ["Ca", "4j", 0, 0.0963, 0.5], ["Bi", "2c", 0.5, 0, 0.5], ["Bi", "4j", 0, 0.3114, 0.5], ["N", "4i", 0, 0.0971, 0]], "relaxed_in": "r²SCAN+rVV10", "starting_structure": "a calculated one from the Alexandria database"}, "values": {"filled_shells": {"Bi 6s": {"electrons_per_atom": 1.8, "centre_eV": -10.2, "lower_mark_eV": -10.5, "upper_mark_eV": -9.3}, "Bi 6p": {"electrons_per_atom": 4.7, "centre_eV": -1.65, "lower_mark_eV": -2.9, "upper_mark_eV": -0.4}, "N 2p": {"electrons_per_atom": 4.9, "centre_eV": -1.58, "lower_mark_eV": -2.7, "upper_mark_eV": -0.9}}, "states_at_the_fermi_level_per_eV_per_atom": 0.35, "mean_states_per_eV_per_atom_in_ranges_from_the_fermi_level": {"−1.5 to 0 eV": 0.76, "−0.3 to 0 eV": 0.39, "0 to 0.3 eV": 0.24, "0 to 1.5 eV": 0.065}, "shares_at_the_fermi_level_percent": {"Bi 6p": 61, "Ca 3d": 24, "N 2p": 8, "Bi 6s": 3, "the rest": 4}, "states_at_the_fermi_level_per_eV_per_atom_of_its_element": {"Ca 3d": 0.14, "Bi 6s": 0.036, "Bi 6p": 0.85, "N 2p": 0.17}}, "ground_state": {"method": "r²SCAN+rVV10", "program": "our DFT code", "energy_above_hull_meV_per_atom": 65, "magnetic_order": "none"}, "notes_on_the_results": {"notes": ["Within 1.5 eV of the Fermi level the density of states, per eV and atom and averaged over about 0.1 eV, is highest (1.79) at −1.40 eV. It stays above half of that from −1.73 to −1.07 eV, which reaches beyond those 1.5 eV. Unaveraged, it is under 0.002, as in a gap or a very light band, from about +0.58 to +1.08 eV.", "The remaining notes are on the crystal's structure and ground state.", "Another structure of this formula, one from Alexandria in space group I4/mmm, lies 35 meV per atom below the crystal."]}, "run_times": {"this_property": ["Our DFT code, r²SCAN+rVV10 single point with density of states, 2 runs (12 atoms, 8×8×8 k-mesh, 14×14×14 k-mesh for the density of states): 1.8 to 2.7 min each on 16 vCPUs (Intel Xeon).", "Of these, the runs added for the analysis of the shells (methods run: r²SCAN+rVV10) used 28 vCPU-minutes.", "Of these, the runs added for the analysis of the Fermi level (methods run: r²SCAN+rVV10) used 43 vCPU-minutes.", "A calculation may also rest on runs that weren't added for it."]}}